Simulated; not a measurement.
{"material": "amorphous Al₂Ti₂O₇ on SiGe₃", "family": "amorphous insulators on silicon, germanium and other cubic channels", "design": {"channel": "SiGe3", "host": "Al", "guest": "Ti", "share": 0.5, "nitrogen": 0}, "what": "one periodic stack of amorphous Al₂Ti₂O₇ and SiGe₃(001), with two interfaces", "formula": "Al24Ti24Ge64O100Si24", "method": "A stack is periodic, with two abrupt interfaces on SiGe₃(001), and has no native oxide, interlayer, hydrogen or fixed charge. The insulator has just enough extra anions to take the electrons of the faces' cut bonds. The channel is an unstrained, ordered cell of eight atoms, and not a random alloy. The insulator was melted and quenched between the faces by the learned potential PET-MAD, with every mass set to 25 u, under restraints that keep the channel whole, its back bonds free of anions, the anions apart and the film unpolarised. Then r²SCAN relaxed it for up to about eight steps at one k-point, with the channel's inner planes held, and lined up the two sides by the potentials at their atoms. The insulator's edges are medians over 6 cells of the glass alone, which PET-MAD quenched and r²SCAN relaxed. They are from PBE0 with 1/ε∞ of exact exchange, in one snapshot of PET-MAD's zero-point and 300 K vibrations. The channel's edges are HSE06's at r²SCAN's lattice, with the valence edge raised as spin–orbit coupling raises r²SCAN's. The code is our DFT code, but for the channel's lattice and spin–orbit shift and the glass's ε∞, which are VASP's.", "check_against_measurements": {"summary": "This method failed its check, against internal photoemission from one group on 12 channels and photoemission from seven groups on silicon. Between channels, a change in the insulator's conduction edge over the channel's valence edge was 0.68 eV off (root mean square), where 0.5 was allowed and predicting no change gives 0.70. A change of insulator was 0.69 eV off for electrons, against 0.64, and 0.87 for holes, against 0.92. Without silica, both were about twice as far off as predicting no change. Against internal photoemission, the conduction edges of insulators other than silica lay 0.5 eV too low on silicon, on average, and 0.5 eV too high on germanium. Barriers for holes were 0.7 eV too high on average, and Al₂O₃'s and HfO₂'s on silicon 0.9 to 2.3 eV too high. Nine of the alloy channels weren't compared, SiGe among them. The channel's gap, which the barrier for electrons subtracts, is unchecked, as are the density, the permittivity and the bonds.", "properties": {}}, "caveats": ["The potential feels no long-range field, and it sets where the ions near the interface end up, and so the interface's dipole. Melting eight pairs again in r²SCAN moved their mean barriers by up to 0.7 eV, and the standard errors leave that out.", "A stack has a gap if r²SCAN gives it over 0.3 eV at its one k-point. The others are averaged in, and the mean is unsound if they are the majority.", "By our own rule, a cell is partly crystallised if its cations' strongest Bragg peak is over half a perfect crystal's. Glassy ones have 0.15 to 0.4 of it, and some lie between.", "The hybrid's gaps of these glasses can miss those of real films by about 2 eV either way. Silica's is 9.9 eV against a measured 8.9 (Afanas'ev and Stesmans, 2000)."], "this_stack": {"electron_barrier_ev": 1.248, "hole_barrier_ev": 3.498, "r2scan_gap_at_one_k_point_ev": 0.768}, "mean_of_all_stacks": {"electron_barrier_ev": 1.042, "hole_barrier_ev": 3.712, "percent_with_a_gap": 100.0}, "partly_crystallised": false, "strongest_bragg_peak_of_the_cations": 0.2, "mean_atom_of_the_channel_faces": {"bonds_to_insulator_anions": 2.0, "bonds_to_insulator_cations": 0.0, "bonds_along_the_face": 0.0, "share_with_under_four_bonds": 0.062}, "largest_force_left_ev_angstrom": 0.068, "quench_ps": 13.8, "structure_from_learned_potential": {"lattice_angstrom": [[11.229, 0.0, 0.0], [0.0, 11.229, 0.0], [0.0, 0.0, 31.047]], "sites_fractional": [["Ge", 0.0252, 0.0334, 0.4525], ["Ge", 0.2417, 0.2383, 0.4351], ["Ge", 0.0334, 0.5202, 0.4478], ["Ge", 0.2279, 0.759, 0.4532], ["Ge", 0.5331, 0.0362, 0.4533], ["Ge", 0.7518, 0.2398, 0.4469], ["Ge", 0.5316, 0.5145, 0.4521], ["Ge", 0.7411, 0.7342, 0.4574], ["Ge", 0.3847, 0.1138, 0.4016], ["Ge", 0.3777, 0.6326, 0.4122], ["Ge", 0.8799, 0.1203, 0.4033], ["Ge", 0.8728, 0.6241, 0.4084], ["Si", 0.127, 0.3817, 0.3987], ["Si", 0.119, 0.8836, 0.4052], ["Si", 0.6353, 0.379, 0.4046], ["Si", 0.6316, 0.8782, 0.4113], ["Si", 0.2497, 0.9948, 0.3609], ["Si", 0.2576, 0.5075, 0.3621], ["Si", 0.7503, 0.995, 0.3628], ["Si", 0.7539, 0.5012, 0.3615], ["Ge", 0.9982, 0.2533, 0.3597], ["Ge", 0.9978, 0.7525, 0.3627], ["Ge", 0.5045, 0.2551, 0.3615], ["Ge", 0.5035, 0.7568, 0.365], ["Ge", 0.1264, 0.1236, 0.3165], ["Ge", 0.3736, 0.3764, 0.3165], ["Ge", 0.1264, 0.6236, 0.3165], ["Ge", 0.3736, 0.8764, 0.3165], ["Ge", 0.6264, 0.1236, 0.3165], ["Ge", 0.8736, 0.3764, 0.3165], ["Ge", 0.6264, 0.6236, 0.3165], ["Ge", 0.8736, 0.8764, 0.3165], ["Ge", 0.0014, 0.9986, 0.2702], ["Ge", 0.2486, 0.2514, 0.2702], ["Ge", 0.0014, 0.4986, 0.2702], ["Ge", 0.2486, 0.7514, 0.2702], ["Ge", 0.5014, 0.9986, 0.2702], ["Ge", 0.7486, 0.2514, 0.2702], ["Ge", 0.5014, 0.4986, 0.2702], ["Ge", 0.7486, 0.7514, 0.2702], ["Ge", 0.3736, 0.1236, 0.225], ["Ge", 0.3736, 0.6236, 0.225], ["Ge", 0.8736, 0.1236, 0.225], ["Ge", 0.8736, 0.6236, 0.225], ["Si", 0.1264, 0.3764, 0.225], ["Si", 0.1264, 0.8764, 0.225], ["Si", 0.6264, 0.3764, 0.225], ["Si", 0.6264, 0.8764, 0.225], ["Si", 0.2486, 0.9986, 0.1808], ["Si", 0.2486, 0.4986, 0.1808], ["Si", 0.7486, 0.9986, 0.1808], ["Si", 0.7486, 0.4986, 0.1808], ["Ge", 0.0014, 0.2514, 0.1808], ["Ge", 0.0014, 0.7514, 0.1808], ["Ge", 0.5014, 0.2514, 0.1808], ["Ge", 0.5014, 0.7514, 0.1808], ["Ge", 0.1264, 0.1236, 0.1356], ["Ge", 0.3736, 0.3764, 0.1356], ["Ge", 0.1264, 0.6236, 0.1356], ["Ge", 0.3736, 0.8764, 0.1356], ["Ge", 0.6264, 0.1236, 0.1356], ["Ge", 0.8736, 0.3764, 0.1356], ["Ge", 0.6264, 0.6236, 0.1356], ["Ge", 0.8736, 0.8764, 0.1356], ["Ge", 0.0025, 0.997, 0.09], ["Ge", 0.2464, 0.2601, 0.088], ["Ge", 0.0047, 0.4974, 0.088], ["Ge", 0.2525, 0.7463, 0.0869], ["Ge", 0.5026, 0.9963, 0.0877], ["Ge", 0.7516, 0.2489, 0.0874], ["Ge", 0.5038, 0.4922, 0.0897], ["Ge", 0.7463, 0.7588, 0.0885], ["Ge", 0.3714, 0.1266, 0.0468], ["Ge", 0.3736, 0.6048, 0.0437], ["Ge", 0.8586, 0.0981, 0.044], ["Ge", 0.8667, 0.62, 0.0465], ["Si", 0.1326, 0.3896, 0.0377], ["Si", 0.132, 0.8801, 0.043], ["Si", 0.6255, 0.3763, 0.0416], ["Si", 0.6313, 0.8815, 0.0384], ["Si", 0.2302, 0.0322, 0.0014], ["Si", 0.2761, 0.4888, 0.9863], ["Si", 0.6715, 0.0119, 0.9771], ["Si", 0.7287, 0.5208, 0.9995], ["Ge", 0.0115, 0.2247, 0.0098], ["Ge", 0.9906, 0.7553, 0.0071], ["Ge", 0.5087, 0.2311, 0.9977], ["Ge", 0.5203, 0.7188, 0.0036], ["O", 0.3066, 0.4486, 0.8034], ["O", 0.4822, 0.3129, 0.7611], ["O", 0.2813, 0.4554, 0.5347], ["O", 0.3086, 0.99, 0.9612], ["O", 0.0904, 0.4951, 0.5828], ["O", 0.4371, 0.7368, 0.9558], ["O", 0.1667, 0.976, 0.8264], ["O", 0.8083, 0.465, 0.9615], ["O", 0.8256, 0.8942, 0.583], ["O", 0.6561, 0.4113, 0.5642], ["O", 0.8965, 0.1753, 0.8742], ["Ti", 0.1353, 0.1744, 0.5814], ["Ti", 0.9739, 0.6444, 0.6798], ["O", 0.9534, 0.0739, 0.7967], ["O", 0.0898, 0.2922, 0.8235], ["Ti", 0.7493, 0.9953, 0.6245], ["O", 0.9202, 0.6293, 0.6198], ["Al", 0.4314, 0.6912, 0.7549], ["O", 0.1186, 0.5562, 0.8424], ["Ti", 0.1959, 0.8608, 0.5569], ["O", 0.7863, 0.0129, 0.9451], ["O", 0.6961, 0.4482, 0.7339], ["O", 0.14, 0.6286, 0.472], ["Ti", 0.713, 0.3002, 0.7743], ["O", 0.6214, 0.0425, 0.6703], ["Ti", 0.8436, 0.3538, 0.9202], ["O", 0.4588, 0.3374, 0.8626], ["Al", 0.9484, 0.2144, 0.8216], ["Ti", 0.409, 0.1822, 0.7473], ["O", 0.4604, 0.1988, 0.9437], ["O", 0.493, 0.5568, 0.7758], ["O", 0.5106, 0.45, 0.504], ["Al", 0.0898, 0.4182, 0.8635], ["Al", 0.2667, 0.2424, 0.6704], ["O", 0.3485, 0.3805, 0.9646], ["O", 0.3385, 0.3403, 0.46], ["O", 0.7131, 0.1427, 0.6003], ["O", 0.1284, 0.1296, 0.9888], ["O", 0.4026, 0.9749, 0.8194], ["O", 0.2207, 0.037, 0.5617], ["Ti", 0.02, 0.9367, 0.8109], ["Al", 0.9992, 0.4066, 0.7088], ["O", 0.8865, 0.7781, 0.6815], ["O", 0.6661, 0.9241, 0.8181], ["O", 0.9809, 0.2552, 0.6951], ["O", 0.7253, 0.196, 0.7309], ["O", 0.6449, 0.1932, 0.8167], ["Ti", 0.3451, 0.2927, 0.9073], ["O", 0.3942, 0.8769, 0.8913], ["O", 0.9523, 0.0093, 0.5009], ["O", 0.4729, 0.0906, 0.5996], ["Ti", 0.1628, 0.5522, 0.5346], ["O", 0.1411, 0.1389, 0.4619], ["O", 0.8271, 0.796, 0.497], ["O", 0.2451, 0.5884, 0.9499], ["Ti", 0.4275, 0.0194, 0.9205], ["Al", 0.3837, 0.3532, 0.5133], ["O", 0.4351, 0.7541, 0.6448], ["O", 0.248, 0.2314, 0.729], ["Ti", 0.393, 0.0547, 0.5502], ["Al", 0.6506, 0.5422, 0.7778], ["O", 0.4175, 0.1858, 0.6808], ["O", 0.8089, 0.4229, 0.6404], ["Al", 0.9555, 0.3328, 0.5226], ["O", 0.0331, 0.9994, 0.9201], ["Ti", 0.738, 0.3186, 0.5981], ["Ti", 0.6711, 0.4685, 0.6752], ["O", 0.2611, 0.8673, 0.7095], ["O", 0.9455, 0.4157, 0.8839], ["Ti", 0.5452, 0.1643, 0.6433], ["Ti", 0.6561, 0.8117, 0.7733], ["Al", 0.1893, 0.453, 0.6283], ["O", 0.2665, 0.7173, 0.7833], ["O", 0.3458, 0.6438, 0.7107], ["O", 0.8922, 0.3638, 0.5728], ["O", 0.6379, 0.1474, 0.4692], ["O", 0.0235, 0.8442, 0.7596], ["Al", 0.1653, 0.7796, 0.7438], ["Al", 0.5796, 0.7492, 0.6671], ["Ti", 0.9114, 0.0991, 0.924], ["Al", 0.9089, 0.9043, 0.7129], ["O", 0.2103, 0.294, 0.6138], ["O", 0.8607, 0.3121, 0.7919], ["Al", 0.398, 0.8212, 0.8379], ["Ti", 0.2035, 0.3273, 0.7793], ["O", 0.4928, 0.6305, 0.5627], ["Ti", 0.9988, 0.1212, 0.6664], ["Al", 0.2752, 0.7369, 0.6684], ["O", 0.728, 0.6487, 0.5657], ["Al", 0.4679, 0.416, 0.8068], ["O", 0.4726, 0.9962, 0.5027], ["O", 0.9606, 0.845, 0.8553], ["O", 0.1846, 0.1056, 0.6561], ["O", 0.6475, 0.1454, 0.995], ["Ti", 0.0269, 0.8414, 0.9085], ["O", 0.5349, 0.0614, 0.7549], ["Al", 0.6734, 0.0535, 0.7241], ["O", 0.3803, 0.2101, 0.5347], ["Ti", 0.5625, 0.0409, 0.819], ["O", 0.8513, 0.0252, 0.6692], ["Ti", 0.7806, 0.7229, 0.6106], ["O", 0.2106, 0.3628, 0.894], ["O", 0.2815, 0.401, 0.6739], ["O", 0.8424, 0.3018, 0.4863], ["O", 0.7275, 0.6765, 0.7836], ["Al", 0.2521, 0.5953, 0.8219], ["O", 0.7601, 0.9236, 0.7386], ["O", 0.2087, 0.8438, 0.6285], ["O", 0.2311, 0.8579, 0.4963], ["O", 0.9127, 0.5376, 0.7155], ["O", 0.5569, 0.9653, 0.9506], ["O", 0.0205, 0.4676, 0.5019], ["O", 0.6336, 0.6184, 0.9826], ["O", 0.5417, 0.0951, 0.8756], ["O", 0.1249, 0.6923, 0.6972], ["Ti", 0.316, 0.7161, 0.9191], ["Al", 0.594, 0.2478, 0.8685], ["Ti", 0.385, 0.7176, 0.5875], ["O", 0.044, 0.9747, 0.6941], ["O", 0.284, 0.5917, 0.6325], ["O", 0.0489, 0.4636, 0.6573], ["O", 0.309, 0.1326, 0.8879], ["O", 0.3792, 0.8676, 0.566], ["O", 0.0795, 0.2464, 0.536], ["O", 0.6426, 0.6149, 0.481], ["O", 0.347, 0.674, 0.8598], ["O", 0.6691, 0.846, 0.6349], ["Al", 0.1854, 0.9518, 0.6697], ["O", 0.2364, 0.6884, 0.5555], ["Al", 0.9451, 0.4721, 0.6112], ["O", 0.1103, 0.4141, 0.7477], ["O", 0.9929, 0.1385, 0.6085], ["Al", 0.2858, 0.0719, 0.8361], ["O", 0.5595, 0.7613, 0.7231], ["O", 0.62, 0.3144, 0.6446], ["Al", 0.3704, 0.524, 0.6769], ["O", 0.5184, 0.5002, 0.6739], ["O", 0.4983, 0.7775, 0.7976], ["O", 0.0421, 0.8336, 0.5524], ["O", 0.3175, 0.1863, 0.7993], ["Al", 0.6141, 0.5523, 0.5411], ["O", 0.1769, 0.7956, 0.9136], ["O", 0.9476, 0.7683, 0.9535], ["O", 0.688, 0.6334, 0.6546], ["O", 0.7013, 0.3062, 0.902], ["O", 0.9356, 0.2417, 0.9559], ["Al", 0.9068, 0.8877, 0.5325], ["O", 0.6326, 0.4232, 0.814]]}, "structure_after_r2scan": {"lattice_angstrom": [[11.229, 0.0, 0.0], [0.0, 11.229, 0.0], [0.0, 0.0, 31.047]], "sites_fractional": [["Ge", 0.0208, 0.0284, 0.4532], ["Ge", 0.2346, 0.2337, 0.4369], ["Ge", 0.0301, 0.515, 0.4481], ["Ge", 0.2234, 0.7513, 0.4526], ["Ge", 0.5294, 0.032, 0.4536], ["Ge", 0.7434, 0.2365, 0.4478], ["Ge", 0.5267, 0.5115, 0.4523], ["Ge", 0.7372, 0.7292, 0.4577], ["Ge", 0.3809, 0.1134, 0.4031], ["Ge", 0.3759, 0.6304, 0.4127], ["Ge", 0.8761, 0.1194, 0.4048], ["Ge", 0.871, 0.621, 0.4091], ["Si", 0.1241, 0.3769, 0.3993], ["Si", 0.1168, 0.8802, 0.406], ["Si", 0.6315, 0.3767, 0.4054], ["Si", 0.6298, 0.8755, 0.4121], ["Si", 0.2485, 0.9935, 0.3611], ["Si", 0.2548, 0.5046, 0.3622], ["Si", 0.7495, 0.9939, 0.3627], ["Si", 0.7515, 0.4984, 0.3614], ["Ge", 0.9948, 0.2503, 0.3596], ["Ge", 0.9964, 0.7506, 0.3623], ["Ge", 0.5017, 0.2524, 0.3614], ["Ge", 0.5022, 0.7549, 0.3648], ["Ge", 0.1264, 0.1236, 0.3165], ["Ge", 0.3736, 0.3764, 0.3165], ["Ge", 0.1264, 0.6236, 0.3165], ["Ge", 0.3736, 0.8764, 0.3165], ["Ge", 0.6264, 0.1236, 0.3165], ["Ge", 0.8736, 0.3764, 0.3165], ["Ge", 0.6264, 0.6236, 0.3165], ["Ge", 0.8736, 0.8764, 0.3165], ["Ge", 0.0014, 0.9986, 0.2702], ["Ge", 0.2486, 0.2514, 0.2702], ["Ge", 0.0014, 0.4986, 0.2702], ["Ge", 0.2486, 0.7514, 0.2702], ["Ge", 0.5014, 0.9986, 0.2702], ["Ge", 0.7486, 0.2514, 0.2702], ["Ge", 0.5014, 0.4986, 0.2702], ["Ge", 0.7486, 0.7514, 0.2702], ["Ge", 0.3736, 0.1236, 0.225], ["Ge", 0.3736, 0.6236, 0.225], ["Ge", 0.8736, 0.1236, 0.225], ["Ge", 0.8736, 0.6236, 0.225], ["Si", 0.1264, 0.3764, 0.225], ["Si", 0.1264, 0.8764, 0.225], ["Si", 0.6264, 0.3764, 0.225], ["Si", 0.6264, 0.8764, 0.225], ["Si", 0.2486, 0.9986, 0.1808], ["Si", 0.2486, 0.4986, 0.1808], ["Si", 0.7486, 0.9986, 0.1808], ["Si", 0.7486, 0.4986, 0.1808], ["Ge", 0.0014, 0.2514, 0.1808], ["Ge", 0.0014, 0.7514, 0.1808], ["Ge", 0.5014, 0.2514, 0.1808], ["Ge", 0.5014, 0.7514, 0.1808], ["Ge", 0.1264, 0.1236, 0.1356], ["Ge", 0.3736, 0.3764, 0.1356], ["Ge", 0.1264, 0.6236, 0.1356], ["Ge", 0.3736, 0.8764, 0.1356], ["Ge", 0.6264, 0.1236, 0.1356], ["Ge", 0.8736, 0.3764, 0.1356], ["Ge", 0.6264, 0.6236, 0.1356], ["Ge", 0.8736, 0.8764, 0.1356], ["Ge", 0.0002, 0.9996, 0.091], ["Ge", 0.2439, 0.2611, 0.0884], ["Ge", 0.0047, 0.4975, 0.089], ["Ge", 0.2507, 0.7464, 0.0879], ["Ge", 0.5014, 0.9967, 0.0887], ["Ge", 0.7517, 0.2469, 0.0874], ["Ge", 0.5022, 0.4934, 0.0903], ["Ge", 0.7455, 0.7592, 0.0891], ["Ge", 0.3682, 0.1255, 0.048], ["Ge", 0.3688, 0.6043, 0.0445], ["Ge", 0.8553, 0.0934, 0.0434], ["Ge", 0.8635, 0.6161, 0.0478], ["Si", 0.1267, 0.3878, 0.0374], ["Si", 0.1296, 0.882, 0.0446], ["Si", 0.6226, 0.3744, 0.0429], ["Si", 0.6264, 0.8795, 0.0395], ["Si", 0.2251, 0.0332, 0.0033], ["Si", 0.2695, 0.4889, 0.9881], ["Si", 0.6618, 0.0093, 0.9795], ["Si", 0.7233, 0.5199, 0.0017], ["Ge", 0.0055, 0.2223, 0.0117], ["Ge", 0.9833, 0.7575, 0.0098], ["Ge", 0.5035, 0.2308, 0.9995], ["Ge", 0.514, 0.7183, 0.0051], ["O", 0.2961, 0.442, 0.8054], ["O", 0.4721, 0.3078, 0.7626], ["O", 0.2757, 0.4494, 0.5404], ["O", 0.2986, 0.9876, 0.9623], ["O", 0.0786, 0.4921, 0.5834], ["O", 0.4322, 0.7308, 0.9562], ["O", 0.1562, 0.9744, 0.8296], ["O", 0.8019, 0.4669, 0.9627], ["O", 0.8171, 0.8864, 0.5842], ["O", 0.6442, 0.4072, 0.5659], ["O", 0.8885, 0.167, 0.8749], ["Ti", 0.1261, 0.1673, 0.5806], ["Ti", 0.9601, 0.6365, 0.6815], ["O", 0.9446, 0.0699, 0.7967], ["O", 0.081, 0.285, 0.8252], ["Ti", 0.7385, 0.9877, 0.6247], ["O", 0.9075, 0.624, 0.6216], ["Al", 0.4177, 0.6858, 0.7555], ["O", 0.1091, 0.5508, 0.8441], ["Ti", 0.1874, 0.8544, 0.5556], ["O", 0.7727, 0.0071, 0.9457], ["O", 0.6842, 0.4445, 0.7345], ["O", 0.1373, 0.6213, 0.4732], ["Ti", 0.7032, 0.2973, 0.7754], ["O", 0.6111, 0.0375, 0.6715], ["Ti", 0.8344, 0.3532, 0.9223], ["O", 0.4508, 0.3336, 0.8641], ["Al", 0.9389, 0.2086, 0.8227], ["Ti", 0.3991, 0.1779, 0.7477], ["O", 0.4505, 0.1968, 0.9457], ["O", 0.4808, 0.5529, 0.7774], ["O", 0.502, 0.4476, 0.5045], ["Al", 0.0814, 0.4125, 0.8646], ["Al", 0.2549, 0.2343, 0.6712], ["O", 0.3455, 0.3843, 0.9653], ["O", 0.3218, 0.3403, 0.4638], ["O", 0.7051, 0.1359, 0.6014], ["O", 0.1292, 0.136, 0.991], ["O", 0.3929, 0.9722, 0.822], ["O", 0.2142, 0.0308, 0.5619], ["Ti", 0.0111, 0.9334, 0.8121], ["Al", 0.9901, 0.3972, 0.7089], ["O", 0.8712, 0.7679, 0.6859], ["O", 0.6521, 0.919, 0.8197], ["O", 0.9724, 0.2455, 0.6953], ["O", 0.7146, 0.1918, 0.7325], ["O", 0.6346, 0.1906, 0.8182], ["Ti", 0.3372, 0.2911, 0.9092], ["O", 0.3869, 0.873, 0.8933], ["O", 0.947, 0.0019, 0.5018], ["O", 0.4658, 0.0799, 0.6003], ["Ti", 0.1563, 0.5454, 0.5353], ["O", 0.1372, 0.1326, 0.4645], ["O", 0.8178, 0.7869, 0.4998], ["O", 0.2333, 0.5903, 0.9529], ["Ti", 0.4178, 0.0177, 0.9224], ["Al", 0.376, 0.3507, 0.5153], ["O", 0.4237, 0.7462, 0.6458], ["O", 0.2381, 0.2246, 0.7303], ["Ti", 0.3856, 0.0504, 0.5498], ["Al", 0.6384, 0.5388, 0.778], ["O", 0.4075, 0.1813, 0.6816], ["O", 0.7979, 0.4161, 0.6411], ["Al", 0.9457, 0.3302, 0.523], ["O", 0.0229, 0.9994, 0.9274], ["Ti", 0.7283, 0.3127, 0.5982], ["Ti", 0.6587, 0.4613, 0.6753], ["O", 0.2495, 0.8581, 0.7108], ["O", 0.9378, 0.4089, 0.8854], ["Ti", 0.5349, 0.1571, 0.6435], ["Ti", 0.6419, 0.8084, 0.7736], ["Al", 0.1772, 0.4456, 0.6282], ["O", 0.2535, 0.7082, 0.7836], ["O", 0.3346, 0.6351, 0.7112], ["O", 0.8824, 0.3598, 0.5736], ["O", 0.6304, 0.1446, 0.4711], ["O", 0.0139, 0.838, 0.7618], ["Al", 0.1525, 0.7712, 0.7445], ["Al", 0.5679, 0.7414, 0.6676], ["Ti", 0.8975, 0.0958, 0.9257], ["Al", 0.8964, 0.8984, 0.7141], ["O", 0.1975, 0.2853, 0.6146], ["O", 0.8501, 0.3078, 0.794], ["Al", 0.39, 0.8185, 0.84], ["Ti", 0.194, 0.3208, 0.7804], ["O", 0.4851, 0.6254, 0.5639], ["Ti", 0.9896, 0.1112, 0.6662], ["Al", 0.2636, 0.7278, 0.6689], ["O", 0.7186, 0.6399, 0.5664], ["Al", 0.4576, 0.4114, 0.8081], ["O", 0.4659, 0.9923, 0.5031], ["O", 0.9499, 0.8519, 0.8585], ["O", 0.1754, 0.0966, 0.6585], ["O", 0.6405, 0.1447, 0.9961], ["Ti", 0.0189, 0.8444, 0.9112], ["O", 0.5243, 0.0565, 0.7561], ["Al", 0.6623, 0.0499, 0.7251], ["O", 0.3749, 0.2072, 0.537], ["Ti", 0.5518, 0.0384, 0.8204], ["O", 0.8406, 0.0172, 0.6698], ["Ti", 0.7694, 0.7169, 0.6106], ["O", 0.2012, 0.3591, 0.8962], ["O", 0.2672, 0.3929, 0.6748], ["O", 0.8299, 0.2959, 0.4891], ["O", 0.7127, 0.6739, 0.7853], ["Al", 0.2415, 0.5903, 0.8232], ["O", 0.7489, 0.9211, 0.7403], ["O", 0.1989, 0.835, 0.6299], ["O", 0.2254, 0.8487, 0.4967], ["O", 0.9032, 0.527, 0.7171], ["O", 0.5431, 0.9654, 0.9545], ["O", 0.0145, 0.4623, 0.5024], ["O", 0.6298, 0.6195, 0.9856], ["O", 0.5341, 0.0916, 0.8775], ["O", 0.1114, 0.6838, 0.6984], ["Ti", 0.3078, 0.7149, 0.9208], ["Al", 0.5858, 0.2438, 0.8702], ["Ti", 0.3761, 0.7125, 0.5879], ["O", 0.0327, 0.9644, 0.6945], ["O", 0.2715, 0.5833, 0.6336], ["O", 0.037, 0.4551, 0.6576], ["O", 0.3014, 0.1308, 0.8895], ["O", 0.3708, 0.8617, 0.5671], ["O", 0.0686, 0.2422, 0.5365], ["O", 0.6362, 0.6106, 0.4819], ["O", 0.3357, 0.672, 0.8609], ["O", 0.6587, 0.8387, 0.6361], ["Al", 0.1754, 0.9425, 0.6707], ["O", 0.2274, 0.6827, 0.5567], ["Al", 0.9338, 0.4677, 0.6116], ["O", 0.0985, 0.4053, 0.749], ["O", 0.9864, 0.1271, 0.6084], ["Al", 0.276, 0.0702, 0.8379], ["O", 0.5474, 0.7549, 0.7238], ["O", 0.6117, 0.306, 0.6455], ["Al", 0.3573, 0.5152, 0.6773], ["O", 0.5052, 0.4897, 0.6753], ["O", 0.4833, 0.7749, 0.7978], ["O", 0.0334, 0.8264, 0.5542], ["O", 0.3087, 0.1817, 0.8004], ["Al", 0.6042, 0.5471, 0.5406], ["O", 0.1685, 0.7969, 0.9161], ["O", 0.9399, 0.7703, 0.9563], ["O", 0.6753, 0.6257, 0.6551], ["O", 0.6933, 0.299, 0.9045], ["O", 0.9233, 0.2387, 0.9572], ["Al", 0.8996, 0.881, 0.5332], ["O", 0.6225, 0.4199, 0.8146]]}, "definitions": "The barrier for holes is the channel's valence edge less the insulator's, and that for electrons is the insulator's conduction edge less the channel's. By our own rule, the glass's valence edge passes over one filled level for every 20 anions, which in oxides usually puts it 0.2 to 0.7 eV under the highest, and with nitrogen can put it further. Its conduction edge passes over up to as many empty levels that are spread over fewer than ten atoms.", "run_times": ["r²SCAN and HSE06 on the channel's crystal in our DFT code (8 atoms): 227 s on 16 vCPUs (AMD EPYC).", "melt, quench and vibrations of the glass with PET-MAD, 6 runs (110 atoms): 818 to 1,363 s each on 4 vCPUs (Intel Xeon).", "r²SCAN relaxation of the glass in our DFT code, 6 runs (110 atoms): 114 to 442 s each on 16 vCPUs (AMD EPYC, Intel Xeon).", "levels of the glass in our DFT code, once with HSE06 and twice with dielectric-dependent PBE0, 6 runs (110 atoms): 258 to 387 s each on 16 vCPUs (AMD EPYC, Intel Xeon).", "melt and quench of the insulator on the channel with PET-MAD, 10 runs (236 atoms): 584 to 3,032 s each on 16 vCPUs (AMD EPYC, Intel Xeon).", "r²SCAN relaxation of the stack in our DFT code, 10 runs (236 atoms): 158 to 423 s each on 16 vCPUs (AMD EPYC, Intel Xeon)."]}